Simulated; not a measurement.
{"formula": "K2Ni2ZrS4", "space_group": "P-1", "property": "electric field gradients and quadrupole couplings", "method": {"name": "r²SCAN", "program": "our DFT code", "known_error": "In our tests on 74 crystals, none a known magnet or with a U, 83 quadrupole couplings lay typically 10% from the measured ones, but small ones can be far off, and in four salts with nearly degenerate d orbitals Fe's Mössbauer splittings were mostly 1.6 to 3 times too large."}, "notes": ["The gradients are for atoms at rest. Vzz is the tensor's principal value of largest size. A coupling is the size of eQVzz/h, for the isotope's tabulated quadrupole moment Q (Stone, IAEA, INDC(NDS)-0833, 2021). A site's number counts its element's sites in the structure's order.", "The gradient at Ni is less sure than the known error says. In our repeats of gradients over 0.3 × 10²¹ V/m² that passed our other checks, our DFT code's and VASP's sizes differed by over a quarter at 17 of 48 sites of Ni and 12 of 44 of Ir, against 4% of all others.", "The gradients are those of the magnetic state, whose order, uneven filling of the orbitals or slight distortion can give a site a gradient or an asymmetry that the structure's symmetry forbids. Where it makes a site's atoms differ, the largest is given. An NQR line leaves out the hyperfine field of that order, which would split it.", "The remaining notes are on the crystal's structure and ground state.", "r²SCAN's large moments can open a gap in a chalcogenide or pnictide of Fe, Co or Ni that is really a metal, as FeSe is, though a real gap may also be over twice as wide.", "r²SCAN can choose the wrong magnetic order, or give one to a crystal that really has none."], "values": {"sites": {"K": {"Vzz_1e21_V_per_m2": -1.88, "asymmetry": 0.16, "Vzz_axis": "at 52° to its shortest bond (to S)", "isotope": "39K", "quadrupole_coupling_size_MHz": 2.74, "highest_NQR_line_MHz": 1.38}, "Ni": {"Vzz_1e21_V_per_m2": 6.52, "asymmetry": 0.07, "isotope": "61Ni", "quadrupole_coupling_size_MHz": 25.5, "highest_NQR_line_MHz": 12.8}, "Zr": {"Vzz_1e21_V_per_m2": -2.33, "asymmetry": 0.73, "isotope": "91Zr", "quadrupole_coupling_size_MHz": 9.91, "highest_NQR_line_MHz": 2.74}, "S1": {"Vzz_1e21_V_per_m2": -4.82, "asymmetry": 0.69, "isotope": "33S", "quadrupole_coupling_size_MHz": 8.09, "highest_NQR_line_MHz": 4.35}, "S2": {"Vzz_1e21_V_per_m2": 2.5, "asymmetry": 0.5, "isotope": "33S", "quadrupole_coupling_size_MHz": 4.2, "highest_NQR_line_MHz": 2.18}}}, "structure": {"cell": {"a": 3.722, "b": 7.144, "c": 7.513, "alpha": 108.2, "beta": 90.53, "gamma": 104.95}, "sites": [["K", "2i", 0.1366, 0.2669, 0.5564], ["Ni", "2i", 0.3452, 0.628, 0.0068], ["Zr", "1a", 0, 0, 0], ["S", "2i", 0.18, 0.3934, 0.1759], ["S", "2i", 0.4775, 0.9555, 0.2242]], "relaxed_in": "r²SCAN", "starting_structure": "a calculated one from the Alexandria database"}, "ground_state": {"method": "r²SCAN", "program": "our DFT code", "energy_above_hull_meV_per_atom": 23, "magnetic_order": "antiferromagnetic"}, "notes_on_the_results": {"notes": ["The remaining notes are on the crystal's structure and ground state.", "The crystal's relaxation began in space group C2/m with 9 atoms in the primitive cell, and didn't keep that symmetry.", "Against the structure on which the magnetic orders were first compared, the lowest one's relaxation shifts atoms by up to 0.12 Å."]}, "run_times": {"this_property": ["Our DFT code, r²SCAN single point with electric field gradients (18 atoms, 320 k-points, spin-polarised): 85 s on 16 vCPUs (Intel Xeon)."]}}